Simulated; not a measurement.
{"formula": "CaLa2GeO6", "space_group": "R-3", "property": "band gap", "method": {"name": "HSE06, without phonons or spin–orbit coupling, but for the values that name the coupling", "program": "dft"}, "notes": ["Coordinates of k are in the reciprocal axes of the conventional cell."], "values": {"band_gap_eV": 6.28, "gap_type": "indirect", "valence_top_at": "zone-boundary point k = (0.5, 0, 0.5)", "conduction_bottom_at": "Γ", "least_direct_gap_eV": 6.51, "least_direct_gap_at": "zone-boundary point k = (0, 0.5, 1)", "band_gap_with_spin_orbit_eV": 6.28}, "structure": {"cell": {"a": 5.782, "c": 13.588}, "sites": [["Ca", "3a", 0, 0, 0], ["La", "6c", 0, 0, 0.2573], ["Ge", "3b", 0, 0, 0.5], ["O", "18f", 0.039, 0.4316, 0.2473]], "relaxed_in": "r²SCAN", "starting_structure": "a calculated one from the Alexandria database"}, "ground_state": {"method": "r²SCAN", "program": "dft", "energy_above_hull_meV_per_atom": 58, "band_gap_eV": 4.84, "magnetic_order": "none"}, "notes_on_the_results": {"notes": ["Spin–orbit coupling doesn't change the gap in r²SCAN on this structure, and so is taken not to change HSE06's."], "on_the_method": {"known_error": "In our tests on 19 crystals other than halides to which it gave over 6 eV, HSE06 missed the measured gap, mostly an edge of absorption, by 0.65 eV on average, and was usually too narrow."}}, "run_times": {"this_property": ["HSE06 single point with band energies (10 atoms, 50 k-points, bands at 3 k-points): 16 s on 16 vCPUs (Intel Xeon).", "r²SCAN+SOC single point with band energies (10 atoms, 4×4×4 k-mesh, with a search for the band edges over many further k-points): 10 s on 16 vCPUs (Intel Xeon).", "Together these used 6.9 vCPU-minutes.", "Of these, the runs added for a study of the band edges with spin–orbit coupling (methods run: r²SCAN+SOC) used 2.7 vCPU-minutes.", "A calculation may also rest on runs that weren't added for it."]}}